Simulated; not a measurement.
{"formula": "Y3AsS2", "space_group": "Immm", "property": "band gap", "method": {"name": "HSE06, without phonons or spin–orbit coupling", "program": "dft", "known_error": "In our tests HSE06 closed several narrow gaps, of up to 0.3 eV, and an optical one of 0.75 eV. A zero can also be false where the real crystal has a lower symmetry."}, "notes": ["The calculation keeps the crystal's symmetry, so it could miss a gap that needs orbitals or charges to order, or atoms to pair."], "structure": {"cell": {"a": 3.99, "b": 5.634, "c": 11.921}, "sites": [["Y", "2a", 0, 0, 0], ["Y", "4i", 0, 0, 0.3323], ["As", "2d", 0.5, 0, 0.5], ["S", "4j", 0.5, 0, 0.1664]], "relaxed_in": "r²SCAN", "starting_structure": "a calculated one from the Alexandria database"}, "values": {"band_gap_eV": 0.0}, "ground_state": {"method": "r²SCAN", "program": "dft", "energy_above_hull_meV_per_atom": 0, "band_gap_eV": 0.0, "magnetic_order": "none"}, "run_times": {"this_property": ["HSE06 single point with band energies (6 atoms, 135 k-points, bands at 8 k-points): 83 s on 16 vCPUs (AMD EPYC)."]}}